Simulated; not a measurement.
{"formula": "NaCu3Te2", "space_group": "R-3m", "property": "relaxed structure and formation energy", "method": {"name": "r²SCAN", "program": "dft", "known_error": "On compounds other than oxides and halides in our tests, it missed measured formation enthalpies by 0.06 eV per atom and volumes by 1.6% on average. Its competing phases and elements may have used any of our builds. Put on one zero, their energies agreed within 0.13 meV per atom in nine of ten, but about one magnetic run in fifty ended in another state."}, "notes": ["The values with spin–orbit coupling rest on a further run, with no atom moved. All the others leave it out.", "The hull is built from a list of measured and predicted phases of these elements, in the same method. Most of those were relaxed by a learned potential and then loosely by DFT, which in a few left the potential's cell as it was.", "In our tests the cohesive energies of 22 transition metals missed by 0.4 eV per atom on average, and a compound carries its elements' errors in proportion.", "A label such as Cu1 counts that element's sites, in the structure's order.", "The formation energy is relative to bcc Na, fcc Cu and trigonal Te.", "The relaxed crystal is itself among the listed phases, one from the Materials Project.", "r²SCAN puts Cu's and Ag's filled d levels too high, so such a compound's gap is typically 0.6 to 1.1 eV too narrow, and can close.", "With spin–orbit coupling a gap in r²SCAN is usually too narrow, so it needn't be nearer the real one than the gap without."], "caution": "Some of these results are doubtful; see the notes after them.", "values": {"formation_energy_eV_per_atom": -0.291, "energy_above_hull_meV_per_atom": 59, "cohesive_energy_eV_per_atom": 3.17, "band_gap_eV": 0.62, "gap_is_direct": true, "least_direct_gap_eV": 0.62, "density_g_per_cm3": 6.29, "volume_Å3_per_atom": 20.62, "magnetic_order": "none", "formation_energy_with_spin_orbit_eV_per_atom": -0.285, "band_gap_with_spin_orbit_eV": 0.4, "least_direct_gap_with_spin_orbit_eV": 0.4, "dimensions_of_bonding": 3, "is_polar": false, "nearest_neighbours_Å": {"Cu–Cu": 2.57, "Cu–Te": 2.66, "Na–Cu": 3.18}, "neighbours": {"Na": "2 Cu at 3.18 Å and 6 Te at 3.22 Å [NaTe₆ octahedron, angles 83 to 97°]", "Cu1": "6 Cu at 2.57 Å and 6 Te at 3.09 Å", "Cu2": "6 Cu (3 at 2.57 and 3 at 2.91 Å), 4 Te (1 at 2.66 and 3 at 2.69 Å) and 1 Na at 3.18 Å [CuTe₄ tetrahedron, angles 104 to 114°]", "Te": "7 Cu (1 at 2.66, 3 at 2.69 and 3 at 3.09 Å) and 3 Na at 3.22 Å"}, "lowest_mixture_of_other_formulas": [{"formula": "Na3Cu4Te4", "space_group": "Pbam", "share_of_atoms": 0.611, "formation_energy_eV_per_atom": -0.534, "structure_is_by_analogy": true}, {"formula": "Cu7Te4", "space_group": "P-3m1", "share_of_atoms": 0.306, "formation_energy_eV_per_atom": -0.081, "structure_is_from": "OQMD"}, {"formula": "Cu", "share_of_atoms": 0.083}], "energy_above_that_mixture_meV_per_atom": 59}, "structure": {"cell": {"a": 4.246, "c": 23.777}, "sites": [["Na", "3a", 0, 0, 0], ["Cu", "3b", 0, 0, 0.5], ["Cu", "6c", 0, 0, 0.1338], ["Te", "6c", 0, 0, 0.2458]], "relaxed_in": "r²SCAN", "before_relaxation": {"source": "a calculated one from the Materials Project", "space_group": "R3m", "cell": {"a": 4.299, "c": 23.834}, "sites": [["Na", "3a", 0, 0, 0], ["Cu", "3a", 0, 0, 0.1282], ["Cu", "3a", 0, 0, 0.5343], ["Cu", "3a", 0, 0, 0.8533], ["Te", "3a", 0, 0, 0.2443], ["Te", "3a", 0, 0, 0.7474]]}}, "notes_on_the_results": {"notes": ["DFT reaches this structure both by itself and after a learned potential has taken the relaxation's first steps. No distortion of lower symmetry was looked for, except any that an order of spins or orbitals brings, so the crystal may be unstable against one.", "With a gap as narrow as this crystal's, r²SCAN can put the wrong valley lowest, as it does in Ge.", "In a separate calculation of its elastic constants at 0 K, a strain lowered the structure's energy, so it came out mechanically unstable. These values are for it undistorted.", "The crystal's relaxation began in space group R3m with 6 atoms in the primitive cell, and ended within 0.03 Å of the higher symmetry of space group R-3m.", "Through its 6 Te, Na shares faces with 2 Cu, edges with 6 Na and 6 Cu, and corners with 24 Cu. Through its 6 Te, Cu1 shares faces with 6 Cu, edges with 6 Na and 6 Cu, and corners with 6 Na and 6 Cu (Cu–Te–Cu 118°). Through its 4 Te, Cu2 shares faces with 1 Na and 3 Cu, edges with 3 Cu, and corners with 9 Na and 9 Cu (Cu–Te–Cu 104 to 118°).", "Another structure of this formula, one from Alexandria in space group C2/m, lies 24 meV per atom below the crystal. That structure has a formation energy of −0.315 eV per atom and 21.7 Å³ per atom, and is listed with 12 atoms in its primitive cell. On its own mesh of k-points, that structure's gap is 0.3 eV in r²SCAN (a full calculation, which looks between those k-points, may find it up to 1 eV narrower, or closed).", "No moments survive from a start with parallel spins.", "The band gap is direct, at Γ."]}, "run_times": {"relaxation_and_ground_state": ["r²SCAN single point, 5 runs (6 atoms): from 6 s to 21 s (both of those: 392 k-points) on 4 vCPUs, summing to 59 s.", "r²SCAN relaxation, 4 runs (6 atoms): from 7 s (81 k-points, 8 steps) to 19 s (392 k-points, 5 steps) on 4 vCPUs, summing to 53 s.", "r²SCAN single point with band energies, 4 runs (6 atoms, 242 k-points): from 4 s (bands at 19 k-points) to 13 s (bands at 150 k-points) on 4 vCPUs, summing to 30 s.", "r²SCAN+SOC single point with band energies, 2 runs (6 atoms, 108 k-points): 18 s (bands at 10 k-points) and 64 s (with a search for the band edges over many further k-points) on 4 vCPUs (AMD EPYC).", "Together these used 15 vCPU-minutes."]}}